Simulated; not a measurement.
{"formula": "Ta2VRh5", "space_group": "Pbam", "property": "altermagnetism and spin splitting", "method": {"name": "r²SCAN", "program": "dft", "known_error": "Its classing of a given order agreed with a second analysis for all 137 antiferromagnets in our tests, so it is as sure as the calculated order and structure."}, "notes": ["In the calculated order, spins are opposed in all of the V–V pairs at 3.91 Å and in none at 5.48 Å. The real crystal's pattern can be another.", "The values leave out spin–orbit coupling.", "The remaining notes are on the crystal's structure and ground state.", "r²SCAN can give a metal moments that are too large, or that the real one lacks, and can choose the wrong order."], "structure": {"cell": {"a": 5.478, "b": 10.918, "c": 3.909}, "sites": [["Ta", "4g", 0.2126, 0.365, 0], ["V", "2b", 0, 0, 0.5], ["Rh", "2d", 0, 0.5, 0.5], ["Rh", "4g", 0.2219, 0.116, 0], ["Rh", "4h", 0.0347, 0.7539, 0.5]], "relaxed_in": "r²SCAN", "starting_structure": "a calculated one from the Alexandria database"}, "values": {"is_altermagnet": false, "largest_spin_moment_within_a_sphere_μB": 1.39, "best_other_order_less_best_altermagnet_meV_per_magnetic_atom": -22}, "ground_state": {"method": "r²SCAN", "program": "dft", "energy_above_hull_meV_per_atom": 13, "magnetic_order": "antiferromagnetic"}, "notes_on_the_results": {"notes": ["It isn't an altermagnet, since a translation takes one spin's atoms to the other's, which makes the two spins' bands the same at every k-point. Of the orders that were searched, the best altermagnet lies 22 meV per V higher. That compares the best order of each sort on the structure and k-points of the search's rougher runs, and so leaves out what each gains by relaxing."]}}